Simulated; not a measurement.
{"material": "amorphous AlBO₃ on InGaAs₂", "family": "amorphous insulators on silicon, germanium and other cubic channels", "design": {"channel": "InGaAs2", "host": "Al", "guest": "B", "share": 0.5, "nitrogen": 0}, "what": "one cell of amorphous AlBO₃", "formula": "Al26B26O78", "method": "Quenched from the melt with the learned potential PET-MAD, which also gave the vibrations, and relaxed with its cell in r²SCAN (our DFT code). The gap with vibrations is from one snapshot, so its difference from the gap at rest is noisy. A gap is at Γ. It passes over one filled level for every 20 anions, and up to as many empty ones that are spread over fewer than ten atoms. The optical permittivity is from r²SCAN in VASP.", "check_against_measurements": {"summary": "This method failed its check, against internal photoemission from one group on 12 channels and photoemission from seven groups on silicon. Between channels, a change in the insulator's conduction edge over the channel's valence edge was 0.68 eV off (root mean square), where 0.5 was allowed and predicting no change gives 0.70. A change of insulator was 0.69 eV off for electrons, against 0.64, and 0.87 for holes, against 0.92. Without silica, both were about twice as far off as predicting no change. Against internal photoemission, the conduction edges of insulators other than silica lay 0.5 eV too low on silicon, on average, and 0.5 eV too high on germanium. Barriers for holes were 0.7 eV too high on average, and Al₂O₃'s and HfO₂'s on silicon 0.9 to 2.3 eV too high. Nine of the alloy channels weren't compared, SiGe among them. The channel's gap, which the barrier for electrons subtracts, is unchecked, as are the density, the permittivity and the bonds.", "properties": {}}, "caveats": ["By our own rule, a cell is partly crystallised if its cations' strongest Bragg peak is over half a perfect crystal's. Glassy ones have 0.15 to 0.4 of it, and some lie between.", "The hybrid's gaps of these glasses can miss those of real films by about 2 eV either way. Silica's is 9.9 eV against a measured 8.9 (Afanas'ev and Stesmans, 2000)."], "quench_ps": 14.1, "partly_crystallised": false, "density_g_cm3": 2.336, "optical_permittivity_zz": 2.37, "gap_ev": {"r2scan": 5.189, "hse06": 6.335, "dielectric_dependent_pbe0": 8.854, "dielectric_dependent_pbe0_with_vibrations": 8.604}, "cations": {"Al": {"anions_around": 4.423, "median_bond_angstrom": 1.809}, "B": {"anions_around": 3.077, "median_bond_angstrom": 1.377}}, "largest_force_left_ev_angstrom": 0.041, "structure_from_learned_potential": {"lattice_angstrom": [[11.738, 0.0, 0.0], [0.0, 11.738, 0.0], [0.0, 0.0, 11.738]], "sites_fractional": [["B", 0.1902, 0.7235, 0.6112], ["O", 0.866, 0.0204, 0.8021], ["O", 0.7024, 0.8301, 0.4086], ["Al", 0.753, 0.6873, 0.783], ["B", 0.362, 0.1632, 0.5484], ["Al", 0.4915, 0.6159, 0.1722], ["O", 0.4619, 0.3542, 0.3489], ["O", 0.9387, 0.365, 0.9627], ["B", 0.1489, 0.7014, 0.1229], ["O", 0.6662, 0.2103, 0.5227], ["O", 0.3342, 0.0194, 0.8331], ["Al", 0.4374, 0.5205, 0.9214], ["O", 0.4129, 0.3878, 0.9704], ["O", 0.5082, 0.6184, 0.0144], ["B", 0.6759, 0.2939, 0.2439], ["O", 0.4483, 0.684, 0.6721], ["O", 0.0843, 0.7179, 0.5606], ["O", 0.1256, 0.6472, 0.2273], ["Al", 0.7359, 0.0862, 0.4591], ["O", 0.8579, 0.1822, 0.4553], ["O", 0.9524, 0.681, 0.4026], ["O", 0.7047, 0.6095, 0.3576], ["B", 0.4898, 0.6463, 0.5672], ["O", 0.9382, 0.5575, 0.8994], ["O", 0.7135, 0.3371, 0.3432], ["B", 0.1827, 0.9347, 0.3745], ["O", 0.977, 0.0888, 0.5985], ["Al", 0.2292, 0.5371, 0.2554], ["O", 0.8407, 0.5898, 0.5482], ["O", 0.1821, 0.4069, 0.2138], ["Al", 0.7055, 0.8783, 0.9431], ["O", 0.8698, 0.8354, 0.5915], ["Al", 0.8485, 0.9764, 0.1434], ["B", 0.3948, 0.2812, 0.9315], ["B", 0.7583, 0.5339, 0.6057], ["B", 0.9325, 0.4431, 0.8803], ["O", 0.8223, 0.5201, 0.2333], ["B", 0.5519, 0.2263, 0.5372], ["Al", 0.7266, 0.1865, 0.0565], ["O", 0.7494, 0.9982, 0.5903], ["B", 0.6074, 0.6819, 0.9775], ["Al", 0.4401, 0.0988, 0.7635], ["Al", 0.8577, 0.5668, 0.3911], ["O", 0.233, 0.8145, 0.6635], ["B", 0.107, 0.3232, 0.206], ["O", 0.8415, 0.9292, 0.9971], ["O", 0.1269, 0.0123, 0.7909], ["O", 0.1758, 0.99, 0.2665], ["Al", 0.2811, 0.1786, 0.1159], ["O", 0.9098, 0.2851, 0.6073], ["O", 0.38, 0.2243, 0.2109], ["O", 0.7666, 0.2856, 0.1659], ["O", 0.8499, 0.1389, 0.977], ["B", 0.48, 0.8567, 0.2098], ["O", 0.5142, 0.5305, 0.5533], ["Al", 0.8637, 0.3736, 0.261], ["B", 0.417, 0.6088, 0.7523], ["Al", 0.2078, 0.6891, 0.9005], ["B", 0.5907, 0.2797, 0.8639], ["Al", 0.9989, 0.0685, 0.7448], ["Al", 0.2162, 0.0792, 0.9182], ["Al", 0.0997, 0.6981, 0.378], ["O", 0.7062, 0.056, 0.1376], ["O", 0.191, 0.5758, 0.4059], ["O", 0.5672, 0.043, 0.7218], ["Al", 0.239, 0.9142, 0.1447], ["O", 0.5138, 0.3292, 0.5832], ["O", 0.4833, 0.5117, 0.7741], ["O", 0.6608, 0.0643, 0.3347], ["O", 0.8886, 0.4188, 0.4098], ["O", 0.3014, 0.4477, 0.5107], ["B", 0.7863, 0.8813, 0.3502], ["O", 0.9506, 0.063, 0.1926], ["O", 0.8074, 0.8711, 0.239], ["O", 0.4714, 0.1532, 0.4989], ["O", 0.6198, 0.5399, 0.1866], ["Al", 0.7016, 0.9861, 0.7415], ["Al", 0.2381, 0.908, 0.7774], ["B", 0.9834, 0.6299, 0.8168], ["O", 0.6318, 0.3458, 0.7826], ["O", 0.1495, 0.2129, 0.1794], ["O", 0.4716, 0.232, 0.8523], ["O", 0.3507, 0.1558, 0.6603], ["B", 0.4656, 0.2808, 0.2601], ["O", 0.6973, 0.0229, 0.8998], ["O", 0.6395, 0.2512, 0.9617], ["Al", 0.7856, 0.325, 0.4821], ["O", 0.976, 0.2188, 0.786], ["B", 0.927, 0.1779, 0.5509], ["O", 0.0941, 0.6519, 0.8097], ["O", 0.191, 0.6341, 0.0378], ["B", 0.1842, 0.1208, 0.4486], ["O", 0.371, 0.8542, 0.1816], ["O", 0.2369, 0.8299, 0.8999], ["O", 0.3404, 0.6171, 0.8442], ["B", 0.8218, 0.0327, 0.916], ["O", 0.9036, 0.6781, 0.7416], ["B", 0.8259, 0.923, 0.5393], ["O", 0.2717, 0.1899, 0.4797], ["O", 0.9214, 0.4125, 0.7632], ["Al", 0.0705, 0.1073, 0.2574], ["O", 0.8461, 0.9582, 0.4246], ["O", 0.1354, 0.8148, 0.1159], ["Al", 0.9383, 0.707, 0.5746], ["O", 0.3677, 0.567, 0.223], ["O", 0.7148, 0.8342, 0.7952], ["O", 0.0946, 0.1508, 0.9618], ["O", 0.2595, 0.037, 0.0633], ["O", 0.5082, 0.7185, 0.4826], ["O", 0.5731, 0.2599, 0.2087], ["O", 0.7202, 0.4279, 0.5774], ["O", 0.6158, 0.7898, 0.0179], ["O", 0.1768, 0.8222, 0.3778], ["Al", 0.9745, 0.2234, 0.9434], ["Al", 0.4387, 0.4147, 0.4792], ["O", 0.6947, 0.582, 0.6899], ["B", 0.936, 0.3065, 0.7206], ["Al", 0.587, 0.44, 0.6736], ["O", 0.2524, 0.6226, 0.5956], ["Al", 0.6069, 0.727, 0.3757], ["O", 0.5463, 0.9524, 0.2101], ["O", 0.9929, 0.3255, 0.2159], ["O", 0.0902, 0.1599, 0.3952], ["B", 0.7106, 0.554, 0.2512], ["O", 0.5323, 0.7498, 0.243], ["O", 0.6819, 0.6354, 0.905], ["B", 0.6352, 0.0236, 0.2315], ["O", 0.3059, 0.2177, 0.9679], ["B", 0.2465, 0.547, 0.5066], ["O", 0.1987, 0.0036, 0.4663]]}, "structure_after_r2scan": {"lattice_angstrom": [[11.546, -0.029, 0.13], [-0.029, 11.84, -0.415], [0.13, -0.415, 11.616]], "sites_fractional": [["B", 0.1862, 0.7294, 0.6196], ["O", 0.8657, 0.0135, 0.7976], ["O", 0.6974, 0.8364, 0.4009], ["Al", 0.7481, 0.6962, 0.7822], ["B", 0.3597, 0.1621, 0.5576], ["Al", 0.4857, 0.6162, 0.1684], ["O", 0.4629, 0.345, 0.3515], ["O", 0.9206, 0.3796, 0.9508], ["B", 0.1474, 0.6947, 0.1252], ["O", 0.6658, 0.2109, 0.5192], ["O", 0.3292, 0.0282, 0.8432], ["Al", 0.4269, 0.5261, 0.9207], ["O", 0.4009, 0.4001, 0.9754], ["O", 0.5011, 0.6287, 0.0125], ["B", 0.6704, 0.2764, 0.2357], ["O", 0.4541, 0.6837, 0.6757], ["O", 0.0835, 0.7305, 0.5616], ["O", 0.1254, 0.6406, 0.2263], ["Al", 0.7474, 0.0874, 0.4631], ["O", 0.867, 0.1865, 0.465], ["O", 0.9526, 0.6782, 0.4008], ["O", 0.7032, 0.614, 0.3509], ["B", 0.4952, 0.6429, 0.5665], ["O", 0.9294, 0.5647, 0.885], ["O", 0.709, 0.3273, 0.3352], ["B", 0.1829, 0.9344, 0.3747], ["O", 0.9829, 0.075, 0.5923], ["Al", 0.2255, 0.5295, 0.2535], ["O", 0.8412, 0.5872, 0.5423], ["O", 0.1794, 0.3985, 0.2071], ["Al", 0.7001, 0.89, 0.9506], ["O", 0.8597, 0.8349, 0.5881], ["Al", 0.848, 0.9755, 0.1455], ["B", 0.3963, 0.2875, 0.9501], ["B", 0.7633, 0.5298, 0.6036], ["B", 0.9372, 0.4488, 0.8663], ["O", 0.8179, 0.5114, 0.2234], ["B", 0.5502, 0.2262, 0.5352], ["Al", 0.7178, 0.1643, 0.0367], ["O", 0.7499, 0.0029, 0.5916], ["B", 0.5997, 0.6958, 0.9786], ["Al", 0.4391, 0.1023, 0.7721], ["Al", 0.8571, 0.5623, 0.3818], ["O", 0.2299, 0.8162, 0.6852], ["B", 0.1003, 0.3162, 0.1981], ["O", 0.8483, 0.9302, 0.9921], ["O", 0.1163, 0.0163, 0.8139], ["O", 0.1648, 0.9901, 0.2768], ["Al", 0.2758, 0.1638, 0.1387], ["O", 0.9951, 0.2797, 0.5928], ["O", 0.3743, 0.1882, 0.2428], ["O", 0.7584, 0.2692, 0.1524], ["O", 0.8657, 0.1372, 0.9784], ["B", 0.4751, 0.8566, 0.1969], ["O", 0.5218, 0.5281, 0.5501], ["Al", 0.8562, 0.3663, 0.2408], ["B", 0.419, 0.6108, 0.7522], ["Al", 0.2057, 0.6918, 0.9018], ["B", 0.5917, 0.2846, 0.8629], ["Al", 0.9975, 0.0673, 0.738], ["Al", 0.2095, 0.1035, 0.9258], ["Al", 0.1029, 0.7014, 0.3797], ["O", 0.7, 0.0417, 0.1327], ["O", 0.1894, 0.5767, 0.4058], ["O", 0.569, 0.0447, 0.7347], ["Al", 0.244, 0.8905, 0.08], ["O", 0.51, 0.3305, 0.5841], ["O", 0.481, 0.5136, 0.7727], ["O", 0.6728, 0.0614, 0.3358], ["O", 0.8882, 0.4145, 0.3928], ["O", 0.2985, 0.4528, 0.5088], ["B", 0.7879, 0.8802, 0.3446], ["O", 0.9376, 0.0706, 0.2093], ["O", 0.8123, 0.8661, 0.2315], ["O", 0.4677, 0.15, 0.5008], ["O", 0.6157, 0.5425, 0.1764], ["Al", 0.705, 0.9884, 0.7442], ["Al", 0.2322, 0.915, 0.7991], ["B", 0.9778, 0.6395, 0.812], ["O", 0.6302, 0.3506, 0.7831], ["O", 0.1425, 0.2054, 0.2075], ["O", 0.4686, 0.2397, 0.858], ["O", 0.3495, 0.1517, 0.6697], ["B", 0.4621, 0.2576, 0.2712], ["O", 0.7015, 0.0346, 0.9138], ["O", 0.6448, 0.2536, 0.9551], ["Al", 0.7882, 0.3197, 0.4667], ["O", 0.9779, 0.2156, 0.7838], ["B", 0.9776, 0.1712, 0.527], ["O", 0.0898, 0.6681, 0.8116], ["O", 0.196, 0.6307, 0.0331], ["B", 0.1814, 0.1166, 0.4692], ["O", 0.3746, 0.8509, 0.1423], ["O", 0.2407, 0.8366, 0.9243], ["O", 0.3369, 0.6235, 0.8425], ["B", 0.8348, 0.031, 0.9171], ["O", 0.9006, 0.6891, 0.7385], ["B", 0.8274, 0.9249, 0.5386], ["O", 0.2635, 0.1932, 0.498], ["O", 0.965, 0.4115, 0.7514], ["Al", 0.0629, 0.0984, 0.2757], ["O", 0.853, 0.9539, 0.4236], ["O", 0.1279, 0.8064, 0.1222], ["Al", 0.9347, 0.7102, 0.5694], ["O", 0.3649, 0.5598, 0.2198], ["O", 0.706, 0.842, 0.7986], ["O", 0.1112, 0.207, 0.9657], ["O", 0.2324, 0.0359, 0.06], ["O", 0.5067, 0.7124, 0.4827], ["O", 0.5655, 0.2358, 0.2059], ["O", 0.7318, 0.4197, 0.5786], ["O", 0.6049, 0.8052, 0.0221], ["O", 0.1835, 0.8223, 0.3779], ["Al", 0.9732, 0.2432, 0.9434], ["Al", 0.4379, 0.4133, 0.4823], ["O", 0.696, 0.5798, 0.6905], ["B", 0.9801, 0.3015, 0.7075], ["Al", 0.5913, 0.4394, 0.6747], ["O", 0.2472, 0.6285, 0.5999], ["Al", 0.6014, 0.7315, 0.3706], ["O", 0.5365, 0.9535, 0.2224], ["O", 0.9863, 0.325, 0.18], ["O", 0.0732, 0.1534, 0.4282], ["B", 0.7071, 0.5538, 0.2421], ["O", 0.5199, 0.753, 0.2416], ["O", 0.6795, 0.6492, 0.9056], ["B", 0.6325, 0.0199, 0.2347], ["O", 0.327, 0.2143, 0.0033], ["B", 0.2431, 0.5509, 0.5066], ["O", 0.2029, 0.0039, 0.4746]]}, "run_times": ["r²SCAN and HSE06 on the channel's crystal in our DFT code (8 atoms): 279 s on 16 vCPUs (AMD EPYC).", "melt, quench and vibrations of the glass with PET-MAD, 6 runs (130 atoms): 977 to 2,703 s each on 4 vCPUs (AMD EPYC, Intel Xeon).", "r²SCAN relaxation of the glass in our DFT code, 6 runs (130 atoms): 220 to 573 s each on 16 vCPUs (AMD EPYC, Intel Xeon).", "levels of the glass in our DFT code, once with HSE06 and twice with dielectric-dependent PBE0, 6 runs (130 atoms): 246 to 554 s each on 16 vCPUs (AMD EPYC, Intel Xeon).", "melt and quench of the insulator on the channel with PET-MAD, 10 runs (275 atoms): 902 to 1,653 s each on 16 vCPUs (AMD EPYC, Intel Xeon).", "r²SCAN relaxation of the stack in our DFT code, 10 runs (275 atoms): 171 to 714 s each on 16 vCPUs (AMD EPYC, Intel Xeon)."]}